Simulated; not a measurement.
{"formula": "C", "space_group": "Fmmm", "property": "one free layer's structure and bands, and the energy to peel it off the crystal", "method": {"name": "r²SCAN+rVV10", "program": "dft", "known_error": "In our tests its exfoliation energies lay within the wide scatter of measurements for three crystals and 35% under the one measurement for a fourth, and of gapless layers only graphene has been compared, whose work function it put 0.3 eV too low."}, "notes": ["The layer's values leave out spin–orbit coupling.", "The shortest contact between the crystal's layers is C–C.", "The layer was relaxed with about 14 Å of vacuum between its images, keeping its symmetry, and wasn't tested for distortions or unstable vibrations. Its cell is converged to about 0.3% by its stress, with any steps made between relaxations in fixed cells.", "The space group and the ground state are the bulk crystal's, as are the sizes of the errors in the later notes, though their warnings about the method hold for the layer too."], "caution": "Some of these results are doubtful; see the notes after them.", "values": {"exfoliation_energy_meV_per_Å2": 21.8, "exfoliation_energy_meV_per_atom": 57, "exfoliation_energy_from_a_better_stacking_meV_per_Å2": 22.4, "layer_band_gap_eV": 0.0, "layer_work_function_eV": 4.26, "layer_magnetic_order": "none", "layer_thickness_between_outermost_nuclei_Å": 0.0, "layer_strain_when_freed_percent": 0.0, "layer_spacing_in_the_crystal_Å": 3.37, "shortest_contact_between_layers_Å": 3.44}, "structure": {"free_layer": {"layer_group_in_its_standard_setting": "p6/mmm", "cell": {"a": 2.455, "b": 2.455, "gamma": 120.0}, "columns": ["element", "x", "y", "height_Å"], "atoms": [["C", 0.3333, 0.6667, 0.0], ["C", 0.6667, 0.3333, 0.0]], "relaxed_in": "r²SCAN+rVV10"}, "bulk_crystal": {"cell": {"a": 2.456, "b": 4.251, "c": 6.738}, "sites": [["C", "8h", 0, 0.1667, 0]], "relaxed_in": "r²SCAN+rVV10", "starting_structure": "a calculated one from the Materials Project"}}, "ground_state": {"method": "r²SCAN+rVV10", "program": "dft", "energy_above_hull_meV_per_atom": 0, "magnetic_order": "none"}, "notes_on_the_results": {"notes": ["By an estimate from runs of rigid layers, the crystal would gain 0.7 meV/Å² by sliding its layers to another stacking.", "The layer's bands touch or nearly do, so in this method any gap is under 0.05 eV.", "The remaining notes are on the crystal's structure and ground state.", "The crystal's relaxation began in space group Cmme with 4 atoms in the primitive cell, and ended within 0.03 Å of the higher symmetry of space group Fmmm."]}, "run_times": {"this_property": ["r²SCAN+rVV10 single point, 10 runs (2 atoms): from 5 s (169 k-points, cell with vacuum) to 29 s (9,680 k-points) on 4 vCPUs (AMD EPYC), summing to 3.0 min.", "r²SCAN+rVV10 single point, 4 runs (2 atoms, 9,680 k-points): 10 to 11 s each on 16 vCPUs (AMD EPYC), summing to 42 s.", "r²SCAN+rVV10 relaxation in a fixed cell, 2 runs (2 atoms, 484 k-points, cell with vacuum, 2 steps): 7 to 8 s each on 4 vCPUs (AMD EPYC).", "r²SCAN+rVV10 single point with band energies, 3 runs (2 atoms, 169 k-points, cell with vacuum): from 6 s (bands at 6 k-points) to 11 s (bands at 828 k-points) on 4 vCPUs (AMD EPYC), summing to 24 s.", "Together these used 26 vCPU-minutes."]}}